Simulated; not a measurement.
{"formula": "Li2ScIO6", "space_group": "R3", "property": "point defect", "of": {"defect": "N on O's site", "site": ["O", "9b", 0.0116, 0.3794, 0.4465]}, "method": {"name": "HSE06 supercell at one k-point, with the atoms held where r²SCAN left them after a search in PBEsol, and corrected for its size", "program": "VASP 6.6.1, with our DFT code for the band gap and the permittivities, and pydefect 0.10.1 for the correction"}, "notes": ["Charges from +1 to −1 were calculated, in a supercell of 80 atoms whose images lie 10.2 Å apart. There, at one mean-value k-point, away from Γ, VASP relaxed twelve defect structures with PBEsol, and then, with r²SCAN, the best at each charge that the defect held. A relaxation stops, often at its first step in the second functional, once it is predicted to gain under 4 meV more in the first or 8 meV in the second, and that gain is counted. One that runs out of steps may have up to 50 meV left. The size correction (after Kumagai and Oba) uses a static permittivity of 13.2 to 19.9 by axis. Of two sites it is on the one that is lowest at a charge of −1, by 0.12 eV in PBEsol. Its other charges were started only there, and on another site its levels may differ.", "VASP then ran HSE06 on three of the defect's structures and on the perfect cell, with the atoms held. Those are the states that were stable in r²SCAN or might become so, and the hybrid hasn't tested any other charge. The valence-band top is the perfect cell's highest level, moved by r²SCAN's step from its k-point to the true top, and the gap of 4.7 eV is HSE06's by our DFT code. These values leave out spin–orbit coupling, which hardly changes the ground state's gap.", "Each charge's spin was chosen at a k-point that splits degenerate levels, and in PBEsol unless another came close there, so a higher one may be the true one. Only the nearest neighbours are listed, so longer bonds may be left out.", "The remaining notes are on the crystal's structure and ground state.", "The gap in r²SCAN is typically 20 to 30% too narrow, by our tests."], "caution": "Some of these results are doubtful; see the notes after them.", "values": {"host_band_gap_eV": 4.67, "stable_charges": [1, 0, -1], "transition_levels": [{"charges": "+1/0", "above_valence_band_eV": 1.64, "below_conduction_band_eV": 3.03}, {"charges": "0/-1", "above_valence_band_eV": 2.75, "below_conduction_band_eV": 1.91}]}, "structure": {"cell": {"a": 5.124, "c": 13.735}, "sites": [["Li", "3a", 0, 0, 0], ["Li", "3a", 0, 0, 0.4889], ["Sc", "3a", 0, 0, 0.2123], ["I", "3a", 0, 0, 0.706], ["O", "9b", 0.0116, 0.3794, 0.4465], ["O", "9b", 0.0502, 0.6836, 0.2892]], "relaxed_in": "r²SCAN", "starting_structure": "a calculated one from the Alexandria database"}, "ground_state": {"method": "r²SCAN", "program": "our DFT code", "energy_above_hull_meV_per_atom": 0, "magnetic_order": "none"}, "notes_on_the_results": {"notes": ["As the Fermi level rises through the gap, the defect's charge goes from +1 to 0, then −1. (+1/0) lies 1.64 eV above the valence-band top and 3.03 eV below the conduction-band bottom. (0/−1) lies 2.75 eV above the valence-band top and 1.91 eV below the conduction-band bottom.", "Counting from the valence-band top, the study from r²SCAN's energies, in the same gap, has (+1/0) at 1.64 eV; (0/−1) at 2.77 eV.", "At a charge of −1, it has 1 I at 1.84 Å, 2 Li at 2.00 to 2.20 Å and 1 Sc at 2.05 Å, where O had 1 I at 1.87 Å, 2 Li at 2.00 to 2.28 Å and 1 Sc at 2.15 Å. At a charge of 0, with one unpaired electron and 81% of the atoms' spin on one N, it has 1 I at 1.93 Å, 2 Li at 2.02 to 2.40 Å and 1 Sc at 2.21 Å, where O had 1 I at 1.87 Å, 2 Li at 2.00 to 2.28 Å and 1 Sc at 2.15 Å. At a charge of +1, with two unpaired electrons and 80% of the atoms' spin on one N, it has 1 I at 2.02 Å, 2 Li at 2.24 to 2.45 Å and 1 Sc at 2.32 Å, where O had 1 I at 1.87 Å, 2 Li at 2.00 to 2.28 Å and 1 Sc at 2.15 Å.", "At a charge of 0, HSE06 leaves a force of 0.7 eV/Å, net of any in the perfect cell, on an atom, so that state might gain up to some tenths of an eV by relaxing.", "HSE06 often makes so wide a gap too narrow, by a few tenths of an eV or, in the widest, by over 2 eV, so levels may lie further from one edge or both than is given, and one just inside the true gap may be missed."], "on_the_method": {"known_error": "Only two deep acceptors' levels were checked, which were 0.06 and 0.13 eV deeper than measured."}}, "run_times": {"this_property": ["Our DFT code, r²SCAN single point (10 atoms, 98 k-points): 10 s on 4 vCPUs (Intel Xeon).", "Our DFT code, HSE06 single point with band energies (10 atoms, 4×4×4 k-mesh, bands at 1 k-point): 15 s on 16 vCPUs (Intel Xeon).", "Our DFT code, r²SCAN single point with band energies (10 atoms, 6×6×6 k-mesh, bands at 4 k-points): 16 s on 4 vCPUs (Intel Xeon).", "Our DFT code, r²SCAN DFPT Γ-point phonons, permittivity and Born charges with their ground state (10 atoms, 98 k-points, further k-points of its own for the field's response): 22 s on 16 vCPUs (Intel Xeon).", "pydefect, finite-size charge corrections, 13 runs: 2 s each on 4 vCPUs (AMD EPYC), summing to 26 s.", "Its runs, timed or not, include those on the perfect crystal, and the semilocal search for the defect's structures."]}}